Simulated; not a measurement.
{"formula": "Cs2RbZrOF5", "space_group": "I4mm", "property": "refractive index and optical absorption", "method": {"name": "r²SCAN by independent particles, moved to HSE06's gap, without excitons, local fields, phonons or spin–orbit coupling", "program": "dft", "known_error": "In our tests on 54 crystals with direct gaps over 1.2 eV, it missed the refractive index measured below the gap by 3% on average, while Abbe numbers were about a quarter too high, and absorption near the edge was often only half the measured."}, "notes": ["The onsets share the error of HSE06's gap. In our tests on 19 crystals other than halides to which it gave over 6 eV, HSE06 missed the measured gap, mostly an edge of absorption, by 0.65 eV on average, and was usually too narrow.", "The remaining notes are on the crystal's structure and ground state.", "The gap of a halide in r²SCAN is typically 25 to 35% too narrow, by our tests."], "values": {"refractive_index_at_long_wavelengths": 1.55, "electronic_permittivity": 2.39, "refractive_index_at_589_nm": 1.56, "refractive_index_at_589_nm_by_polarisation": {"across c": 1.53, "along c": 1.61}, "birefringence_at_long_wavelengths": 0.069, "birefringence_at_589_nm": 0.075, "abbe_number": 63, "onset_of_direct_absorption_at_1_per_μm_eV": 6.65, "onset_above_band_gap_eV": 0.25, "onset_of_direct_absorption_at_10_per_μm_eV": 7.5, "direct_absorption_at_589_nm_per_μm": 0, "efficiency_of_an_ideal_solar_cell_0.5_μm_thick_by_direct_absorption_percent": 0.0}, "structure": {"cell": {"a": 6.69, "c": 9.554}, "sites": [["Cs", "4b", 0, 0.5, 0], ["Rb", "2a", 0, 0, 0.242], ["Zr", "2a", 0, 0, 0.7582], ["O", "2a", 0, 0, 0.9532], ["F", "2a", 0, 0, 0.5267], ["F", "8c", 0.2171, 0.2171, 0.7325]], "relaxed_in": "r²SCAN", "starting_structure": "a calculated one from the Materials Project"}, "ground_state": {"method": "r²SCAN", "program": "dft", "energy_above_hull_meV_per_atom": 8, "magnetic_order": "none"}, "notes_on_the_results": {"notes": ["Every transition is moved up by 0.93 eV, which makes the least direct gap 6.40 eV, as in HSE06. That is also its band gap.", "The transition across r²SCAN's least direct gap, at Γ, is weak: its Kane energy 2|p|²/m is 0.16 eV, as a mean over polarisations (0.00 across c and 0.48 along c). The first transition at that point whose mean Kane energy is 1 eV or more lies 1.08 eV higher.", "Some polarisation reaches 1 per μm at 6.63 eV, and at 7.39 eV all of them do, a spread of 0.76 eV. By axis, it is first reached at 6.63 eV across c and 7.39 eV along c. In between, the strongest absorption falls back to 1.5 per μm, at 7.14 eV.", "Up to 13 eV, the mean ε₂, smoothed by 0.1 eV, has peaks of 2.8 at 7.7 eV, 2.2 at 9.5 eV, 2.0 at 10.5 eV and 2.6 at 11.5 eV."]}, "run_times": {"this_property": ["HSE06 single point with band energies (10 atoms, 3×3×3 k-mesh, bands at 4 k-points): 8 s on 16 vCPUs (AMD EPYC).", "r²SCAN single point with independent-particle optics (10 atoms, 75 k-points, 86 bands, k·p interpolation between the k-points): 28 s on 4 vCPUs (AMD EPYC).", "r²SCAN single point with independent-particle optics (10 atoms, 75 k-points, 1 k-point for the optics, 29 empty bands): 10 s on 4 vCPUs (AMD EPYC).", "Together these used 4.7 vCPU-minutes."]}}